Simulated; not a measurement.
{"formula": "PtSc6O12", "space_group": "R-3", "property": "lattice thermal conductivity", "of": {"temperature_K": 600}, "method": {"name": "the phonons' Boltzmann equation with three-phonon, four-phonon and isotope scattering but none by electrons or spins, and wave-like tunnelling between branches, on forces from r²SCAN", "program": "The DFT code, phono3py 4.13 and FourPhonon 1.3, with our own scripts for the force constants", "known_error": "In our test on six metals, against the lattice's part in published calculations that have the electrons' scattering, three came within 15% and three were about 2 to 4 times too high, and four carbides and nitrides that we checked for their high values were 4 to 9 times too high."}, "notes": ["The crystal is taken as perfectly ordered, and any mixing of its elements on one kind of site, as in a solid solution, would usually lower the conductivity, and greatly if their masses differ widely.", "The conductivity is a mean over directions, for the perfect lattice as it is at 0 K, whether or not that survives to this temperature.", "The force constants were fitted to the forces in 74 randomly displaced supercells, without the long-range forces of Born charges, which need a gap.", "The forces are those of the ferromagnetic state that was calculated, at 0 K. Heat that the spins carry is left out, and so is their scattering of phonons. That scattering would lower the lattice's part, above all where the spins are disordered.", "In r²SCAN the crystal has no gap, or one of under 0.1 eV. Heat that electrons carry, which is most of a good metal's, is left out, and so is their scattering of phonons. In our test, InAs, InSb and black phosphorus, whose calculated gaps are under 0.1 eV, came within 13% of their measured conductivities. Cu, TiC and θ-TaN came within 15% of the lattice's part in published calculations that have that scattering, but W was 4 times as high. Al was about 2 to 3.5 times as high as published even without it. TiN, HfN, TaC and NbC, which were checked for their high values, were 4 to 9 times as high as published lattice parts.", "The strongest bonds set the cubic forces' share, which says little of a loosely held atom.", "The carriers' medians are weighted by the heat that each mode carries, and that of the free path needn't be the product of the other two. These medians follow whichever modes still carry the heat, so more scattering can raise them.", "Branches are counted from the lowest at each wavevector.", "The phonons' mesh has 375 wavevectors, and a listed mode's share of the heat is that of all its equivalent wavevectors together. The modes nearest Γ also stand for the longer waves that the mesh misses, so their shares, and those of the lowest frequencies, depend on the mesh. The four-phonon rates are sampled at random, so the lifetime and share of a mode that is scattered mostly that way can be far off.", "Tunnelling between branches is in the conductivity, and is left out of the shares of the heat and of the medians.", "An element's sites are numbered in the order in which the structure lists them.", "The heat capacity and the diffusivity too are the vibrations' alone.", "The supercells' electrons are smeared by 0.2 eV, which weakens any anomaly that comes from the Fermi surface.", "Wavevectors q are in the reciprocal axes of the conventional cell. After ≡ comes the shortest equivalent one.", "The values leave out spin–orbit coupling.", "The remaining notes are on the crystal's structure and ground state.", "The ground state's two gaps alone don't show whether spin–orbit coupling has inverted the bands.", "Without a U, r²SCAN can turn an insulating oxide or halide with moments into a metal.", "r²SCAN can give a metal moments that are too large, or that the real one lacks, and can choose the wrong order."], "caution": "Some of these results are doubtful; see the notes after them.", "values": {"conductivity_W_per_m_K": 2.3, "conductivity_by_axis_W_per_m_K": {"a": 2.2, "b": 2.2, "c": 2.5}, "isotopically_pure_conductivity_W_per_m_K": 2.3, "conductivity_in_100_nm_grains_W_per_m_K": 2.1, "conductivity_by_axis_within_one_100_nm_grain_W_per_m_K": {"a": 2.1, "b": 2.1, "c": 2.2}, "frequency_below_which_heat_is_carried_in_100_nm_grains_cm-1": {"50%": 83, "90%": 354}, "percent_of_heat_by_the_lowest_three_branches_in_100_nm_grains": 58, "lattice_thermal_diffusivity_mm2_per_s": 0.67, "isochoric_heat_capacity_MJ_per_m3_K": 3.39, "heat_carriers": {"median_free_path_nm": 5.0, "median_speed_km_per_s": 3.4, "median_lifetime_ps": 1.4, "percent_of_heat_capacity_that_carries_half_the_heat": 0.58}, "frequency_below_which_heat_is_carried_cm-1": {"50%": 76, "90%": 326}, "percent_of_heat_by_frequency_cm-1": {"0 to 50": 29, "50 to 100": 33, "100 to 150": 10, "150 to 200": 7, "200 to 250": 6, "250 to 300": 4, "300 to 350": 2, "350 to 400": 3, "400 to 450": 2, "over 450": 5}, "percent_of_heat_by_branch": {"1": 22, "2": 24, "3": 18, "4": 3, "5": 3, "6": 2, "7 to 57": 30}, "modes_that_carry_the_most_heat": [{"branch": 2, "at": "q = (1/5, 0, 1/5)", "equivalent_wavevectors": 6, "frequency_cm-1": 47, "speed_km_per_s": 4.1, "lifetime_ps": 7.8, "percent_of_heat": 5.0}, {"branch": 3, "at": "q = (1/5, 0, 0)", "equivalent_wavevectors": 6, "frequency_cm-1": 56, "speed_km_per_s": 6.4, "lifetime_ps": 2.5, "percent_of_heat": 4.8}, {"branch": 1, "at": "q = (1/5, 0, 0)", "equivalent_wavevectors": 6, "frequency_cm-1": 26, "speed_km_per_s": 3.5, "lifetime_ps": 8.1, "percent_of_heat": 4.5}, {"branch": 2, "at": "q = (0, 0, 1/5)", "equivalent_wavevectors": 2, "frequency_cm-1": 31, "speed_km_per_s": 4.0, "lifetime_ps": 16, "percent_of_heat": 4.0}, {"branch": 1, "at": "q = (0, 0, 1/5)", "equivalent_wavevectors": 2, "frequency_cm-1": 31, "speed_km_per_s": 4.0, "lifetime_ps": 16, "percent_of_heat": 4.0}, {"branch": 3, "at": "q = (0, 0, 1/5)", "equivalent_wavevectors": 2, "frequency_cm-1": 57, "speed_km_per_s": 7.3, "lifetime_ps": 4.6, "percent_of_heat": 3.7}, {"branch": 3, "at": "q = (1/5, 0, 1/5)", "equivalent_wavevectors": 6, "frequency_cm-1": 76, "speed_km_per_s": 6.0, "lifetime_ps": 2.4, "percent_of_heat": 3.5}, {"branch": 1, "at": "q = (1/5, 0, 1/5)", "equivalent_wavevectors": 6, "frequency_cm-1": 43, "speed_km_per_s": 4.2, "lifetime_ps": 4.7, "percent_of_heat": 3.2}], "heat_capacity_weighted_anharmonic_linewidth_percent_of_frequency": 7.6, "cubic_forces_at_classical_thermal_displacements_percent_of_harmonic": 22, "four_phonon_percent_of_heat_carrying_phonons_scattering": 36, "tunnelling_percent_of_conductivity": 47}, "structure": {"cell": {"a": 9.249, "c": 8.728}, "sites": [["Pt", "3a", 0, 0, 0], ["Sc", "18f", 0.0341, 0.2491, 0.6408], ["O", "18f", 0.0268, 0.1909, 0.8818], ["O", "18f", 0.0256, 0.2174, 0.3954]], "relaxed_in": "r²SCAN", "starting_structure": "a calculated one from the Alexandria database"}, "ground_state": {"method": "r²SCAN", "program": "dft", "energy_above_hull_meV_per_atom": 73, "magnetic_order": "ferromagnetic"}, "notes_on_the_results": {"notes": ["The conductivity would be 50% higher without four-phonon scattering, and unchanged in the relaxation-time approximation.", "Our own correction for the longest sound waves, which phono3py's mesh samples poorly, gives 9% of the conductivity.", "The grains' walls are taken to scatter every phonon. The conductivity in grains includes 1.1 W/(m K) of tunnelling, which was calculated again with the walls' scattering added to the modes' widths. The values by axis within one grain include tunnelling.", "Tunnelling isn't calculated again for the mean values without four-phonon scattering and with one isotope of each element, but is held at 1.1 W/(m K).", "By the fitted force constants, the lowest optical mode at Γ is 141 cm⁻¹, with 65% of its kinetic energy on Sc and 35% on O (28% on O1); and the lowest mode of the waves that double the cell, at q = (0, 1/2, 1) ≡ (1/2, 1/2, 0), is 42 cm⁻¹, with 57% of its kinetic energy on Sc and 43% on O (28% on O1 and 15% on O2). A mode can be low because its atoms are heavy, so these shares needn't show which atom is held most loosely. But a separate calculation by frozen waves gave 7 cm⁻¹ for the lowest mode of the waves that double the cell. So at least one of the two calculations is off there, and the conductivity may be too.", "At 600 K its phonons are strongly damped. Heat then also shifts their frequencies, which is left out, and can change the value by a third or more.", "In its harmonic spectrum, by frozen waves, a mode at Γ or on the zone's boundary is too soft, beside the calculation's noise, to be sure of its frequency or that it's real.", "The remaining notes are on the crystal's structure and ground state.", "The moments vanish in a run with spin–orbit coupling, so the magnetic order that is given may exist only without it."]}, "run_times": {"this_property": ["Drawing of randomly displaced supercells: 2 s on 4 vCPUs (AMD EPYC).", "r²SCAN single point, 78 runs (spin-polarised): from 20 s (57 atoms, 24 k-points) to 5.5 min (95 atoms, 72 k-points) on 16 vCPUs, summing to 2.2 h.", "phono3py and FourPhonon, phonon Boltzmann transport with three-phonon scattering and randomly sampled four-phonon processes, after a fit of force constants to given forces (19 atoms, 375 three-phonon q-points): 2.9 min on 16 vCPUs (AMD EPYC).", "Together these used 36 vCPU-hours."]}}